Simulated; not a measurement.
{"formula": "RbPuBrCl3", "space_group": "C2/m", "property": "band gap", "method": {"name": "HSE06, without phonons or spin–orbit coupling", "program": "dft", "known_error": "We have no test on such magnets, and in our tests on four magnetic dioxides of actinides HSE06 missed the measured gap by 0.3 eV on average."}, "notes": ["Spin–orbit coupling, which is left out, splits a partly filled f shell, and may change this gap markedly.", "Coordinates of k are in the reciprocal axes of the conventional cell.", "The remaining notes are on the crystal's structure and ground state.", "A partly filled 5f shell has several states in r²SCAN, and a calculation can end in one that is up to 0.1 eV per atom above the lowest, with another gap and another ranking of the magnetic orders.", "r²SCAN puts the filled 5f levels of plutonium too high and the empty ones too low, so the real gap may be much wider than r²SCAN's, as it was by 1.5 to 2 eV in our tests of three dioxides.", "r²SCAN+rVV10 can choose the wrong magnetic order, or give one to a crystal that really has none."], "caution": "The crystal's structure or ground state is in some doubt; see the notes after the results.", "values": {"band_gap_eV": 3.3, "gap_type": "direct", "valence_top_at": "zone-boundary point k = (0, 0, 0.5)", "conduction_bottom_at": "zone-boundary point k = (0, 0, 0.5)", "least_direct_gap_eV": 3.3, "band_gap_with_spin_orbit_eV": null}, "structure": {"cell": {"a": 13.689, "b": 7.302, "c": 9.499, "beta": 129.24}, "sites": [["Rb", "4i", 0.1036, 0, 0.3999], ["Pu", "4i", 0.3709, 0, 0.0691], ["Br", "4g", 0, 0.2395, 0], ["Cl", "4i", 0.3989, 0, 0.6043], ["Cl", "8j", 0.1716, 0.226, 0.7758]], "relaxed_in": "r²SCAN+rVV10", "starting_structure": "a calculated one from the Alexandria database"}, "ground_state": {"method": "r²SCAN+rVV10", "program": "dft", "energy_above_hull_meV_per_atom": 44, "band_gap_eV": 0.92, "band_gap_with_spin_orbit_eV": 0.74, "magnetic_order": "ferromagnetic", "kind_of_order_is_decided_in_this_method": false}, "notes_on_the_results": {"notes": ["Both edges belong to the majority spin.", "HSE06 with spin–orbit coupling isn't set up here for magnets. The change that the coupling makes in r²SCAN+rVV10 would leave a gap of 3.12 eV, but what it does to this partly filled shell there needn't hold in HSE06.", "The remaining notes are on the crystal's structure and ground state.", "The ground state's moments on plutonium are the spins alone, without the orbital moments that spin–orbit coupling brings. The real moments on plutonium, and their order, may be quite different, or they may vanish.", "The magnetic order is undecided, since the lowest states are too close to rank with confidence."]}, "run_times": {"this_property": ["HSE06 single point with band energies, 2 runs (12 atoms, 3×3×3 k-mesh, bands at 7 k-points, spin-polarised): 3.8 to 6.8 min each on 16 vCPUs.", "PBEsol+U single point, 2 runs (12 atoms, 2×2×2 k-mesh, spin-polarised): 16 to 28 s each on 4 vCPUs (Intel Xeon).", "PBEsol+U search for the lowest filling of the orbitals (12 atoms, 2×2×2 k-mesh, spin-polarised, light settings): 94 s on 4 vCPUs (Intel Xeon).", "Together these used 3.0 vCPU-hours."]}}